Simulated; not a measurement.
{"formula": "TiCr5", "space_group": "Cmmm", "property": "optical response and colour of a metal", "method": {"name": "r²SCAN", "program": "dft", "known_error": "In our tests on 21 metals, its reflectance near 633 nm missed the measured one by 4 percentage points in the median, but by 19 to 28 in copper, TiN and AuAl₂, and in an earlier test by 38 in VN."}, "notes": ["The spectrum is that of independent particles, without local fields or spin–orbit coupling. The free electrons' damping isn't calculated, but taken as 0.1 eV. The transitions between bands are smeared by 0.1 eV, and their lifetimes, which would smooth peaks and dips, are left out.", "A reflectance is a flat surface's at normal incidence, and the colour is that of its mirror reflection in daylight. They and ε are means over polarisations. The film is free-standing and has that mean ε, and the sunlight is AM1.5G. The sphere is far smaller than the wavelength, and a value for a range is a mean over photon energy. The dip is the lowest clear local minimum from 390 to 750 nm, and its place is only rough.", "These are the figures of the magnetic order that is given, and can change much with that order. The plasma energy and colour can be far off if the moments are false.", "The lowest plasmon is taken as the first energy at which ε₁ rises through zero with an ε₂ under 2, or under 5 if that zero is sharp. The strongest peak of energy loss can lie far higher. Over 8 eV ε₁ often grazes zero, so the plasmon can be many eV wide, and another zero could have counted. Its energy hasn't been tested against measurement.", "The remaining notes are on the crystal's structure and ground state.", "r²SCAN puts the magnetic metals Cr, Fe and Co too low in energy beside many of their compounds, so one that has been made can seem unstable, most of all where that element is among its competing phases.", "r²SCAN can give a metal moments that are too large, or that the real one lacks, and can choose the wrong order.", "r²SCAN's large moments on Cr made several metals' volumes over 5% too large in our tests."], "values": {"unscreened_plasma_energy_of_free_electrons_eV": 3.53, "least_unscreened_plasma_energy_over_polarisations_eV": 2.93, "polarisation_of_plasmon_and_onset": "along c", "lowest_plasmon_eV": 9.65, "interband_onset_eV": null, "reflectance_percent": {"450 nm": 49, "550 nm": 51, "633 nm": 55, "650 nm": 56}, "permittivity_at_633_nm": {"ε1": 5.9, "ε2": 27}, "dip_in_reflectance": {"wavelength_nm": 470, "reflectance_percent": 49}, "interband_ε2": {"0.5 eV": 21, "0.75 eV": 12, "1 eV": 16, "1.25 eV": 24, "1.5 eV": 28, "2 eV": 26, "3 eV": 21, "5 eV": 11}, "colour_CIELAB": {"L*": 77, "a*": 3, "b*": 2, "C*": 3}, "sunlight_absorbed_by_an_opaque_piece_percent": 47, "daylight_through_a_10_nm_film_percent": 20, "width_of_hyperbolic_range_eV": 0.0, "absorption_of_a_small_sphere_in_water_um2_per_um3": {"400 to 700 nm": 9.6, "700 to 1350 nm": 3.1}, "mean_interband_ε2_from_800_to_2500_nm": 19}, "structure": {"cell": {"a": 4.267, "b": 12.791, "c": 2.992}, "sites": [["Ti", "2a", 0, 0, 0], ["Cr", "2c", 0.5, 0, 0.5], ["Cr", "4i", 0, 0.334, 0], ["Cr", "4j", 0, 0.1714, 0.5]], "relaxed_in": "r²SCAN", "starting_structure": "a calculated one from the Alexandria database"}, "ground_state": {"method": "r²SCAN", "program": "dft", "energy_above_hull_meV_per_atom": 67, "magnetic_order": "ferrimagnetic"}, "notes_on_the_results": {"notes": ["The free electrons' plasma energy is 3.53 eV (3.3 along a, 2.9 along b and 4.3 along c). The plasmon is given for light polarised along c, where the crystal conducts best. That polarisation's ε₁ first rises through zero at 0.73 eV, but with an ε₂ of 15 that is too damped to count as a plasmon. The lowest zero that is sharp, or has little loss, is the plasmon at 9.65 eV.", "Up to 8 eV, the mean ε₂ of the transitions between bands has local peaks of 32 at 1.7 eV, 25 at 3.3 eV and 3.8 at 7.4 eV. For light polarised along c, the ε₂ of the transitions between bands is already over 1 at 0.3 eV, the lowest energy that is looked at, so no onset is given. A clear window, in which it stays under 1 just above the plasmon, is looked for only where the plasmon lies under 5 eV.", "At 633 nm, depending on the polarisation, it reflects 56% along a, 57% along b and 54% along c, a contrast of 3 points.", "The absorption of a small sphere of it in water has no strong, clear peak between 0.5 and 5 eV, but rises to 34 μm² per μm³ by 5 eV. The sphere's plasmon needs ε₁ near −3.5 and a small ε₂.", "From 3.65 eV to 3.74 eV, ε₁ is negative for one polarisation and positive for another, and that is the widest of several such stretches. But to count as hyperbolic it has to be larger in size than ε₂ in both, and no such range is 0.05 eV wide. Within that stretch it comes nearest at 3.71 eV, where ε is −0.82 + 24i along a, −0.66 + 25i along b and 0.67 + 23i along c."]}, "run_times": {"this_property": ["r²SCAN single point with independent-particle optics (6 atoms, 1,080 k-points, 540-point k-mesh for the optics, 99 bands, k·p interpolation between the k-points, spin-polarised): 1.8 min on 4 vCPUs (AMD EPYC)."]}}